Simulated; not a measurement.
{"formula": "WBe12", "space_group": "I4/mmm", "property": "surface energy and work function", "of": {"face": "(1 0 1)", "terminations": ["Be, with 4 Be at 0.54 Å beneath it as cut", "Be, with WBe4 at 1.05 Å beneath it as cut"]}, "method": {"name": "r²SCAN on a slab", "program": "dft", "known_error": "In our r²SCAN tests, work functions were 0.2 eV too low on average and up to 0.7 (37 faces of 16 crystals), and five elements' mean surface energies within 21% of measurement; compounds' are untested."}, "notes": ["The surface stress is rough: in our test on one face of a metal, it went from 0.8 to 1.9 N/m with the mesh and the thickness.", "The cut breaks 66.7 Be–Be (2.10 to 2.59 Å) and 23.4 W–Be (2.52 to 2.75 Å) bonds per nm², for the two new faces together.", "The slab's two sides differ, so its energy and stress are their means, and any pair of numbers is in the order of the terminations.", "The slab is bare and stoichiometric. A learned potential (PET-OMat) chose its cut and starting positions, from which r²SCAN relaxed it, with its middle held. A reconstruction may have been missed, and no other thickness was tried.", "The values leave out spin–orbit coupling."], "values": {"mean_surface_energy_J_per_m2": 2.36, "work_function_eV": [4.77, 4.66], "mean_tensile_surface_stress_averaged_over_directions_N_per_m": 1.9, "outer_atoms_move_out_from_slab_middle_A": [{"Be": -0.22}, {"Be": -0.18}]}, "structure": {"cell": {"a": 7.197, "c": 4.193}, "sites": [["W", "2a", 0, 0, 0], ["Be", "8f", 0.25, 0.25, 0.25], ["Be", "8i", 0.3508, 0, 0], ["Be", "8j", 0.2897, 0.5, 0]], "relaxed_in": "r²SCAN", "starting_structure": "a calculated one from the Materials Project", "slab": {"atoms": 39, "thickness_A": 10.9, "surface_cell": {"a": 5.5, "b": 5.5, "gamma": 81.7}}}, "ground_state": {"method": "r²SCAN", "program": "dft", "energy_above_hull_meV_per_atom": 0, "magnetic_order": "none"}, "notes_on_the_results": {"notes": ["Another cut of this face gives 2.5 J/m², as the mean of its two sides."]}, "run_times": {"this_property": ["The learned potential PET-OMat, first guess at the structure, which DFT may not use (13 atoms): 13 s on 4 vCPUs (AMD EPYC).", "The learned potential PET-OMat, screening and relaxations of candidate slabs, 3 runs (at most 112 atoms): from 59 s (1 face) to 3.3 min (12 faces) on 16 vCPUs, summing to 5.6 min.", "r²SCAN relaxation in a fixed cell, 4 runs (cell with vacuum): from 16 s (39 atoms, 54 k-points, 5 steps) to 1.7 min (78 atoms, 28 k-points, 6 steps) on 16 vCPUs, summing to 4.3 min.", "r²SCAN relaxation in a fixed cell (39 atoms, 49 k-points, cell with vacuum, 6 steps): 4 s on one H100 GPU.", "r²SCAN single point, 5 runs: from 13 s (39 atoms, 104 k-points, cell with vacuum) to 2.1 min (78 atoms, 50 k-points, cell with vacuum) on 16 vCPUs, summing to 4.2 min.", "r²SCAN single point, 5 runs: from 10 s (13 atoms, 13×13×13 k-mesh) to 98 s (13 atoms, 1,976 k-points) on 4 vCPUs, summing to 4.7 min.", "Together these used 4.1 vCPU-hours and 4 s of an H100.", "These runs were for 5 cuts of its faces together."]}}